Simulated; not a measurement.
{"formula": "CH5O3P", "space_group": "P2_1/c", "property": "band gap", "method": {"name": "HSE06, without phonons or spin–orbit coupling, but for the values that name the coupling", "program": "dft", "known_error": "In our tests on crystals of molecules or rare-gas atoms, HSE06's gap was 2 to 4.6 eV narrower than our G₀W₀'s and 3.8 narrower than one measured band gap, though 0.3 above one edge of absorption."}, "caution": "The crystal's structure or ground state is in some doubt; see the notes after the results.", "structure": {"cell": {"a": 14.275, "b": 5.397, "c": 10.218, "beta": 110.06}, "sites": [["C", "4e", 0.2019, 0.193, 0.4924], ["C", "4e", 0.2951, 0.7105, 0.2976], ["H", "4e", 0.0549, 0.5078, 0.1845], ["H", "4e", 0.0605, 0.6796, 0.5064], ["H", "4e", 0.1948, 0.0003, 0.4587], ["H", "4e", 0.2069, 0.2001, 0.6012], ["H", "4e", 0.2682, 0.276, 0.481], ["H", "4e", 0.2289, 0.8004, 0.2261], ["H", "4e", 0.2914, 0.7068, 0.4024], ["H", "4e", 0.3001, 0.5207, 0.2646], ["H", "4e", 0.4415, 0.1863, 0.45], ["H", "4e", 0.4451, 0.0176, 0.1327], ["P", "4e", 0.0935, 0.1407, 0.8952], ["P", "4e", 0.4046, 0.6281, 0.8045], ["O", "4e", 0.0002, 0.7606, 0.5973], ["O", "4e", 0.0966, 0.1287, 0.7442], ["O", "4e", 0.105, 0.631, 0.4515], ["O", "4e", 0.3968, 0.1443, 0.3515], ["O", "4e", 0.4005, 0.6142, 0.6501], ["O", "4e", 0.5029, 0.2552, 0.5999]], "relaxed_in": "r²SCAN+rVV10", "starting_structure": "a measured one from the Crystallography Open Database"}, "values": {"band_gap_eV": 8.12, "gap_type": "direct", "valence_top_at": "Γ", "conduction_bottom_at": "Γ", "least_direct_gap_eV": 8.12, "band_gap_with_spin_orbit_eV": 8.12}, "ground_state": {"method": "r²SCAN+rVV10", "program": "dft", "energy_above_hull_meV_per_atom": 0, "band_gap_eV": 6.83, "magnetic_order": "none"}, "notes_on_the_results": {"notes": ["Spin–orbit coupling doesn't change the gap in r²SCAN on this structure, and so is taken not to change HSE06's.", "The remaining notes are on the crystal's structure and ground state.", "The crystal's relaxation moved far from the starting structure.", "Its volume ends 10% smaller and its cell's b ends 6% shorter than in the measured structure from which it began. The calculation leaves out thermal and zero-point expansion."]}, "run_times": {"this_property": ["HSE06 single point with band energies (80 atoms, 8 k-points, bands at 4 k-points): 18 s on 32 vCPUs (AMD EPYC).", "r²SCAN single point, 2 runs (80 atoms): 6 s (18 k-points) and 40 s (60 k-points) on 16 vCPUs.", "r²SCAN single point with band energies, 2 runs (80 atoms, 18 k-points): 20 s (bands at 5 k-points) and 35 s (bands at 42 k-points) on 16 vCPUs (Intel Xeon).", "r²SCAN+SOC single point with band energies (80 atoms, 18 k-points, with a search for the band edges over many further k-points): 51 s on 16 vCPUs (Intel Xeon).", "Together these used 50 vCPU-minutes.", "Of these, the runs added for a study of the band edges with spin–orbit coupling (methods run: r²SCAN, r²SCAN+SOC) used 41 vCPU-minutes.", "A calculation may also rest on runs that weren't added for it."]}}